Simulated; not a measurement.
{"formula": "MgSe2", "space_group": "C2/m", "property": "orbital make-up of the electronic states", "method": {"name": "r²SCAN+rVV10, with Löwdin's projections of the states", "program": "our DFT code", "known_error": "In our tests on 61 crystals, our DFT code and VASP agreed within 0.05 eV on a centre and 1 point on a share nine times in ten, but another choice of orbitals often changes a share by 10 to 60% of itself, and typically moves a centre by 0.1 eV, or by 0.3 for an early metal's d and 0.7 for a metal's p."}, "notes": ["Our DFT code projects the states on free atoms' orbitals, made orthogonal by Löwdin's method, and our own script averages over energy, so counts and shares are approximate.", "A shell's centre is the mean energy of the middle 80% of its filled states, over all its element's atoms, and its marks are the means around their 10% and 90% points. Its count includes its share of the bonds, so a formally empty shell has one too.", "Energies are from the valence-band top, and states are counted down to −17 eV. A shell may have gaps between its marks, so its centre is a mean and needn't be a level. Weight in a distant band can pull a mark far out, and the centre too.", "The shares of the highest filled and the lowest empty state are means over any states that are degenerate with them. Those within 0.3 eV can differ, since a flatter band nearby can outweigh that state.", "The rest of the states lies in shells that aren't named, such as most elements' outer s, or in no orbital, as between the atoms. Most metals' empty p shells aren't projected on, so their neighbours' counts and shares take in part of that weight.", "These states are calculated without spin–orbit coupling, which would split Se 4p."], "caution": "The crystal's structure or ground state is in some doubt; see the notes after the results.", "values": {"filled_shells": {"Se 4p": {"electrons_per_atom": 4.7, "centre_eV": -3.05, "lower_mark_eV": -5.7, "upper_mark_eV": -0.9}}, "shares_within_0.3_eV_of_the_valence_band_top_percent": {"Se 4p": 96, "the rest": 4}, "shares_within_0.3_eV_of_the_conduction_band_bottom_percent": {"Se 4p": 74, "the rest": 26}, "shares_of_the_highest_filled_state_percent": {"Se 4p": 95, "the rest": 5}, "shares_of_the_lowest_empty_state_percent": {"Se 4p": 64, "the rest": 36}}, "structure": {"cell": {"a": 6.886, "b": 4.328, "c": 5.425, "beta": 115.58}, "sites": [["Mg", "2a", 0, 0, 0], ["Se", "4i", 0.4385, 0, 0.2584]], "relaxed_in": "r²SCAN+rVV10", "starting_structure": "a calculated one from the Alexandria database"}, "ground_state": {"method": "r²SCAN+rVV10", "program": "our DFT code", "energy_above_hull_meV_per_atom": 130, "magnetic_order": "none"}, "notes_on_the_results": {"notes": ["The remaining notes are on the crystal's structure and ground state.", "The crystal lies 130 meV per atom above another structure of this formula, one from the Materials Project in space group Pa-3.", "In r²SCAN+rVV10, a gap as narrow as this crystal's is often half the real one, or less."]}, "run_times": {"this_property": ["Our DFT code, r²SCAN+rVV10 single point with density of states (3 atoms, 384 k-points, 3,072-point k-mesh for the density of states): 14 s on 16 vCPUs (Intel Xeon)."]}}